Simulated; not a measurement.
{"formula": "SrZnSbBr", "space_group": "R-3m", "property": "band gap", "method": {"name": "HSE06, without phonons or spin–orbit coupling, but for the values that name the coupling", "program": "dft", "known_error": "In our tests on 27 semiconductors to which it gave under 1 eV, HSE06 missed the measured gap by 0.2 eV on average."}, "notes": ["The change that spin–orbit coupling makes to the gap is from HSE06 made self-consistent with it.", "In our tests on 16 gaps under 4 eV, HSE06 with the coupling was 0.2 eV narrower than measured on average, and it can be 1 eV narrower in an ionic crystal.", "Coordinates of k are in the reciprocal axes of the conventional cell.", "The remaining notes are on the crystal's structure and ground state.", "The ground state's two gaps alone don't show whether spin–orbit coupling has inverted the bands."], "values": {"band_gap_eV": 0.69, "gap_type": "direct", "valence_top_at": "Γ", "conduction_bottom_at": "Γ", "least_direct_gap_eV": 0.69, "band_gap_with_spin_orbit_eV": 0.46, "least_direct_gap_with_spin_orbit_eV": 0.46}, "structure": {"cell": {"a": 4.502, "c": 41.203}, "sites": [["Sr", "6c", 0, 0, 0.0936], ["Zn", "6c", 0, 0, 0.3086], ["Sb", "6c", 0, 0, 0.3761], ["Br", "6c", 0, 0, 0.2018]], "relaxed_in": "r²SCAN+rVV10", "starting_structure": "a calculated one from the Alexandria database"}, "ground_state": {"method": "r²SCAN+rVV10", "program": "dft", "energy_above_hull_meV_per_atom": 28, "band_gap_eV": 0.3, "band_gap_with_spin_orbit_eV": 0.11, "magnetic_order": "none"}, "notes_on_the_results": {"notes": ["The conduction bands are as low at the zone-boundary point k = (0, 0, 1.5), to within 0.01 eV."]}, "run_times": {"this_property": ["HSE06 single point with band energies, 2 runs (8 atoms, bands at 1 k-point): 17 s (100 k-points) and 35 s (64 k-points) on 16 vCPUs.", "HSE06+SOC single point with band energies, 6 runs (8 atoms, 64 k-points): from 3.4 min (bands at 1 k-point) to 8.1 min (bands at 6 k-points) on 16 vCPUs (Intel Xeon), summing to 34 min.", "Together these used 9.3 vCPU-hours."]}}